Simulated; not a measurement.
{"material": "amorphous SiO₂/largely crystalline HfO₂ with an oxide layer of Tm, at 10.9×10¹⁴ cations/cm²", "family": "thinner and thicker dipole layers between amorphous silica and largely crystalline hafnia", "design": {"dopant": "Tm", "codopant": null, "share": 50, "cations": 12}, "added_cations_1e14_per_cm2": {"Tm": 10.88}, "method": "Learned potentials made this structure. NEP89 quenched the two films, and PET-MAD relaxed them, and then, with every mass set to 25 u, melted the middle of the stack at 5000 K, held it at 3200 K for 4.5 ps, cooled it to 1400 K in 9 ps and then to 100 K, and relaxed it. r²SCAN in our DFT code at 500 eV (PAW, Γ point, dipole correction) then relaxed it for up to 12 steps, towards 0.12 eV/Å. Atoms tagged 0 stayed where the potentials put them, and those tagged 2 moved as one body. The undoped stacks' and crystalline oxides' values were calculated beforehand in our DFT code, with the same PAW files. A threshold shift is the vacuum step of a blank, which is the same stack with a layer of HfO₂, less this stack's. The learned potential is poor for open 4f shells, so it melted Lu in place of Tm, and only the DFT relaxation tells the two apart. There Tm is trivalent, with its 4f electrons held in the core, so their levels are left out of the gap. The blank's layer has as many cations as this one. What HSE06 adds to the blank is taken from a blank with eight. No cell was tested for whether bonds still join the silica to the hafnia.", "check_against_measurements": "At this dose the method failed its check. With La, Al and Y, mean shifts from the blank were 0.37 V off, where predicting no shift gives 0.29, though the three came out in the measured order. From the stack with no layer, which wasn't the check's zero, they were 0.20 V off. The measured values were interpolated or scaled from other doses, and the other elements and quantities are unchecked at this one. No measured shift was compared for Tm.", "limits": "There is no silicon channel, gate metal or fixed charge, and the layer was put at the interface by hand. The potentials have no explicit long-range electrostatics. PET-MAD's energies favour large dipoles more than r²SCAN's do, so it probably exaggerates differences between layers. The slab's free faces can set its gap. The melt's height is fixed by an assumed volume for each oxide, which the added thickness mostly repeats.", "note": "This is one small glass. Its step scatters from glass to glass by 0.6 to 1.2 V, depending on the layer, so only the mean of many is a prediction. A state's shares are as our DFT code divides it among the atoms, and another division would give other shares.", "caution": "Some of these results are doubtful; see the notes after them.", "zero_of_the_shifts": "The blank only adds HfO₂ to HfO₂, which should shift nothing, yet its vacuum step lies 0.41 ± 0.05 V from that of the stack with no layer, for an unknown cause. So the zero of these shifts is unsure by about that much, and those from the blank were mostly more negative than the measured ones. This layer's mean shift is negative from the blank and positive from the stack with no layer, so the calculation doesn't show which way it moves a threshold.", "threshold_shift_of_all_cells_V": {"mean": -0.392, "standard_error": 0.08, "cells": 128, "mean_from_the_stack_with_no_layer": 0.018}, "r2SCAN": {"vacuum_step_hafnia_less_silica_eV": -0.386, "slab_gap_eV": 3.522, "highest_filled_state_shares": {"O": 0.94, "Si": 0.0, "Hf": 0.06, "Tm": 0.0}, "lowest_empty_state_shares": {"O": 0.65, "Si": 0.08, "Hf": 0.02, "Tm": 0.26}, "threshold_shift_V": -1.596, "largest_force_left_eV_per_angstrom": 0.105, "dopants": {"Tm": {"effective_coordination_number": 5.04, "oxygen_bond_angstrom": 2.206, "share_of_its_oxygens_on_Si": 0.52, "share_of_its_oxygens_on_Hf": 0.5}}, "Si_O_Si_bridges": 37, "oxygens_on_one_Si": 22, "O_O_bonds": 0}, "structure_from_the_learned_potentials": {"cell_angstrom": [10.5, 10.5, 30.0], "elements": "O O O O Si O Si O O O O O Si O O Si Si Si O Si Si O O O Si O Si O O Si O O O Si O O O O O Si Si O O Si O O O O O Si Si O O O O O O Si Si O Si O O O Si Si O O Si O O Si O O Hf Hf O O O O O O O O O Hf Hf O Hf O Hf Hf Hf Hf O O Hf O Hf O O O O O O O O Hf Hf O Hf Hf Hf O O O Hf O O O O O O Hf O Hf O O O O O O Hf Hf O O O Hf O O O O Hf Hf Tm O O Tm O O Tm Tm Tm O O O O O O Tm Tm O Tm O Tm Tm O O Tm O O Tm O O", "tags": "101100001101111010111001000011101101111100010001011101000000111001010010112112121122211212111222212212111212222211222221211211111212212111122212111111111111111111111111111111", "positions_angstrom": [[3.638, 7.68, 10.231], [8.443, 6.073, 7.543], [6.599, 4.982, 12.138], [3.819, 9.056, 13.747], [9.724, 2.888, 8.024], [2.887, 0.908, 7.728], [4.263, 3.494, 6.696], [10.034, 6.24, 5.533], [0.814, 9.264, 9.799], [6.406, 9.446, 13.36], [4.219, 4.968, 6.03], [10.264, 6.41, 9.907], [3.391, 1.87, 8.94], [5.35, 5.727, 9.826], [1.078, 4.299, 11.394], [7.697, 0.242, 5.554], [8.513, 2.352, 14.177], [8.454, 5.959, 5.91], [7.985, 7.376, 13.54], [2.566, 3.852, 10.88], [3.814, 8.465, 15.314], [3.634, 6.554, 7.891], [2.22, 6.694, 5.727], [8.46, 0.957, 14.965], [1.938, 1.7, 6.642], [7.77, 4.581, 5.319], [6.352, 8.117, 5.813], [4.83, 7.526, 5.669], [7.887, 5.538, 9.975], [5.697, 0.335, 10.423], [7.258, 8.971, 20.91], [3.028, 2.708, 5.94], [8.893, 8.837, 8.775], [9.134, 5.662, 8.967], [8.655, 2.882, 6.837], [9.258, 1.918, 9.259], [0.837, 9.753, 12.57], [2.895, 7.193, 15.583], [2.395, 2.379, 10.11], [7.321, 8.384, 12.482], [7.491, 9.409, 8.197], [9.236, 10.458, 5.11], [0.541, 7.594, 7.628], [9.826, 7.697, 15.892], [6.641, 9.567, 5.081], [3.904, 3.24, 8.289], [10.012, 4.357, 8.659], [6.755, 9.961, 9.568], [6.643, 8.289, 7.396], [3.864, 6.314, 9.471], [6.582, 5.952, 10.829], [8.375, 5.04, 17.774], [7.672, 0.173, 7.188], [1.318, 7.044, 11.847], [0.144, 10.117, 7.395], [0.609, 8.67, 5.226], [5.844, 3.1, 6.525], [0.024, 8.908, 8.476], [0.727, 7.261, 6.027], [7.322, 1.73, 5.002], [0.436, 5.784, 11.284], [6.636, 1.377, 11.267], [2.852, 5.122, 9.912], [1.306, 0.767, 5.47], [0.179, 10.134, 5.765], [4.931, 10.09, 13.12], [0.671, 2.4, 7.443], [6.58, 7.524, 11.33], [3.73, 6.478, 6.294], [7.495, 7.1, 5.267], [4.678, 1.102, 9.501], [7.357, 3.101, 5.908], [1.932, 1.794, 18.081], [9.932, 1.981, 21.315], [7.326, 7.093, 24.57], [0.826, 1.972, 19.988], [0.526, 8.095, 16.943], [8.474, 1.843, 24.998], [4.602, 3.434, 19.271], [8.8, 3.594, 23.185], [9.896, 8.743, 21.389], [9.274, 10.284, 17.291], [3.224, 5.339, 24.996], [0.826, 3.59, 22.992], [0.787, 8.842, 24.951], [5.863, 10.496, 20.861], [8.635, 9.771, 19.161], [8.475, 8.841, 24.998], [2.913, 3.585, 18.17], [6.075, 3.595, 22.986], [4.854, 9.233, 17.796], [1.264, 9.532, 21.022], [1.201, 5.698, 20.338], [7.326, 3.593, 24.572], [3.23, 8.846, 24.995], [6.034, 8.844, 24.94], [4.666, 8.845, 23.465], [10.032, 3.097, 18.582], [9.918, 8.843, 23.476], [3.229, 1.843, 24.994], [5.327, 8.306, 15.892], [3.545, 3.593, 23.177], [4.564, 8.882, 21.269], [9.961, 8.903, 14.765], [2.031, 7.603, 20.678], [3.55, 7.094, 23.185], [1.78, 3.774, 20.062], [4.665, 1.845, 23.465], [7.329, 0.092, 24.572], [0.785, 1.844, 24.953], [9.917, 1.844, 23.477], [2.079, 3.592, 24.575], [8.204, 7.283, 21.12], [0.235, 10.28, 19.403], [8.798, 7.096, 23.18], [6.029, 5.344, 24.942], [2.079, 7.093, 24.576], [6.076, 7.092, 22.984], [0.828, 7.096, 22.991], [7.161, 3.174, 19.612], [3.549, 0.096, 23.178], [8.278, 7.743, 16.326], [5.662, 0.471, 16.559], [2.084, 0.092, 24.577], [2.173, 0.713, 20.749], [5.719, 3.824, 20.843], [9.709, 5.762, 12.351], [7.329, 0.698, 19.607], [5.209, 1.892, 21.365], [0.782, 5.347, 24.944], [2.997, 5.758, 18.996], [8.472, 5.346, 24.995], [4.663, 5.342, 23.467], [4.04, 7.178, 20.242], [6.033, 1.846, 24.939], [5.353, 7.396, 18.781], [9.802, 5.469, 21.135], [2.055, 6.758, 17.418], [6.953, 9.16, 17.986], [8.802, 0.093, 23.186], [0.828, 0.092, 22.996], [6.077, 0.092, 22.985], [8.756, 4.276, 19.573], [9.913, 5.346, 23.471], [7.485, 9.796, 15.994], [7.228, 5.669, 20.369], [4.58, 5.482, 21.292], [10.224, 4.373, 16.767], [3.277, 9.73, 16.271], [4.698, 10.047, 11.489], [5.64, 3.013, 12.428], [8.35, 5.257, 13.783], [3.692, 1.255, 15.611], [9.407, 3.513, 14.915], [9.304, 1.836, 12.787], [4.257, 2.812, 16.834], [10.009, 6.187, 15.295], [3.046, 8.322, 18.374], [7.16, 3.189, 13.902], [7.289, 6.908, 18.026], [2.281, 8.846, 11.193], [4.759, 1.1, 13.666], [1.016, 10.364, 17.3], [1.883, 4.722, 16.813], [8.807, 0.853, 10.946], [10.108, 8.008, 12.819], [8.792, 7.682, 19.247], [0.415, 5.933, 18.603], [5.829, 1.901, 18.237], [4.77, 0.236, 19.115], [8.547, 9.287, 11.876], [0.042, 0.391, 14.098], [3.711, 3.62, 11.982], [1.482, 0.964, 15.424]]}, "structure_after_r2SCAN": {"cell_angstrom": [10.5, 10.5, 30.0], "elements": "O O O O Si O Si O O O O O Si O O Si Si Si O Si Si O O O Si O Si O O Si O O O Si O O O O O Si Si O O Si O O O O O Si Si O O O O O O Si Si O Si O O O Si Si O O Si O O Si O O Hf Hf O O O O O O O O O Hf Hf O Hf O Hf Hf Hf Hf O O Hf O Hf O O O O O O O O Hf Hf O Hf Hf Hf O O O Hf O O O O O O Hf O Hf O O O O O O Hf Hf O O O Hf O O O O Hf Hf Tm O O Tm O O Tm Tm Tm O O O O O O Tm Tm O Tm O Tm Tm O O Tm O O Tm O O", "tags": "101100001101111010111001000011101101111100010001011101000000111001010010112112121122211212111222212212111212222211222221211211111212212111122212111111111111111111111111111111", "positions_angstrom": [[3.578, 7.68, 10.235], [8.443, 6.073, 7.543], [6.575, 4.986, 12.125], [3.749, 9.09, 13.745], [9.724, 2.888, 8.024], [2.887, 0.908, 7.728], [4.263, 3.494, 6.696], [10.034, 6.24, 5.533], [0.795, 9.277, 9.804], [6.344, 9.463, 13.353], [4.219, 4.968, 6.03], [10.242, 6.409, 9.919], [3.372, 1.88, 8.942], [5.315, 5.73, 9.831], [1.054, 4.32, 11.412], [7.697, 0.242, 5.554], [8.438, 2.397, 14.194], [8.454, 5.959, 5.91], [7.916, 7.391, 13.548], [2.529, 3.87, 10.865], [3.734, 8.508, 15.335], [3.634, 6.554, 7.891], [2.22, 6.694, 5.727], [8.381, 1.004, 14.974], [1.938, 1.7, 6.642], [7.77, 4.581, 5.319], [6.352, 8.117, 5.813], [4.83, 7.526, 5.669], [7.856, 5.545, 9.96], [5.679, 0.33, 10.418], [7.051, 9.041, 20.954], [3.028, 2.708, 5.94], [8.89, 8.832, 8.768], [9.122, 5.656, 8.975], [8.655, 2.882, 6.837], [9.25, 1.922, 9.257], [0.755, 9.788, 12.586], [2.801, 7.248, 15.616], [2.351, 2.399, 10.086], [7.264, 8.396, 12.488], [7.491, 9.409, 8.197], [9.236, 10.458, 5.11], [0.541, 7.594, 7.628], [9.685, 7.77, 15.944], [6.641, 9.567, 5.081], [3.904, 3.24, 8.289], [10.012, 4.357, 8.659], [6.718, 9.946, 9.549], [6.643, 8.289, 7.396], [3.832, 6.32, 9.475], [6.556, 5.962, 10.823], [8.185, 5.12, 17.795], [7.672, 0.173, 7.188], [1.268, 7.068, 11.875], [0.144, 10.117, 7.395], [0.609, 8.67, 5.226], [5.844, 3.1, 6.525], [0.024, 8.908, 8.476], [0.727, 7.261, 6.027], [7.322, 1.73, 5.002], [0.396, 5.803, 11.312], [6.632, 1.356, 11.26], [2.812, 5.123, 9.881], [1.306, 0.767, 5.47], [0.179, 10.134, 5.765], [4.874, 10.11, 13.115], [0.671, 2.4, 7.443], [6.537, 7.534, 11.324], [3.73, 6.478, 6.294], [7.495, 7.1, 5.267], [4.657, 1.128, 9.524], [7.357, 3.101, 5.908], [1.711, 1.882, 18.166], [9.698, 2.033, 21.378], [7.093, 7.162, 24.634], [0.608, 2.081, 20.074], [0.389, 8.159, 16.981], [8.24, 1.912, 25.062], [4.399, 3.498, 19.327], [8.567, 3.664, 23.249], [9.69, 8.835, 21.452], [9.12, 10.363, 17.366], [2.99, 5.408, 25.06], [0.593, 3.659, 23.057], [0.554, 8.912, 25.015], [5.651, 10.564, 20.929], [8.442, 9.867, 19.249], [8.242, 8.91, 25.063], [2.714, 3.647, 18.231], [5.841, 3.664, 23.05], [4.688, 9.309, 17.839], [1.064, 9.638, 21.108], [0.979, 5.803, 20.36], [7.093, 3.662, 24.636], [2.996, 8.916, 25.059], [5.8, 8.914, 25.004], [4.432, 8.914, 23.529], [9.822, 3.205, 18.647], [9.684, 8.913, 23.54], [2.995, 1.913, 25.058], [5.245, 8.362, 15.918], [3.312, 3.662, 23.242], [4.339, 8.963, 21.331], [9.859, 8.976, 14.818], [1.822, 7.692, 20.713], [3.316, 7.163, 23.249], [1.562, 3.881, 20.124], [4.432, 1.914, 23.529], [7.096, 0.161, 24.636], [0.551, 1.914, 25.017], [9.684, 1.913, 23.541], [1.846, 3.661, 24.639], [8.032, 7.373, 21.166], [0.041, 10.373, 19.487], [8.565, 7.165, 23.244], [5.796, 5.413, 25.006], [1.846, 7.162, 24.64], [5.842, 7.161, 23.048], [0.595, 7.165, 23.056], [6.952, 3.267, 19.714], [3.316, 0.165, 23.242], [8.144, 7.824, 16.383], [5.532, 0.572, 16.594], [1.85, 0.162, 24.641], [1.959, 0.823, 20.838], [5.479, 3.881, 20.917], [9.667, 5.784, 12.375], [7.109, 0.787, 19.677], [4.975, 1.956, 21.417], [0.548, 5.417, 25.008], [2.806, 5.847, 19.048], [8.238, 5.415, 25.059], [4.429, 5.412, 23.531], [3.836, 7.261, 20.305], [5.8, 1.915, 25.003], [5.136, 7.496, 18.83], [9.585, 5.556, 21.161], [1.913, 6.834, 17.45], [6.783, 9.24, 18.05], [8.568, 0.162, 23.25], [0.594, 0.161, 23.06], [5.843, 0.162, 23.05], [8.53, 4.38, 19.621], [9.68, 5.416, 23.535], [7.37, 9.887, 16.075], [7.028, 5.82, 20.322], [4.368, 5.562, 21.345], [10.067, 4.463, 16.842], [3.194, 9.781, 16.263], [4.664, 10.046, 11.477], [5.611, 3.004, 12.394], [8.27, 5.28, 13.802], [3.608, 1.318, 15.619], [9.314, 3.567, 14.935], [9.219, 1.895, 12.794], [4.055, 2.873, 16.892], [9.878, 6.277, 15.305], [2.838, 8.439, 18.396], [7.069, 3.213, 13.925], [7.097, 6.996, 18.094], [2.251, 8.877, 11.241], [4.7, 1.128, 13.632], [0.876, 10.417, 17.409], [1.725, 4.801, 16.86], [8.824, 0.829, 10.963], [10.056, 8.007, 12.909], [8.63, 7.792, 19.296], [0.232, 6.025, 18.604], [5.657, 1.978, 18.319], [4.586, 0.298, 19.147], [8.502, 9.281, 11.894], [-0.022, 0.448, 14.138], [3.677, 3.625, 11.954], [1.391, 0.992, 15.499]]}, "notes_on_the_results": {"known_limit": "Where our DFT code holds a lanthanide's 4f shell in the core, it uses pslibrary's PAW files with an added f projector. That projector was set by agreement with VASP, so a repeat in VASP isn't wholly independent. "}, "run_times": ["melt and quench of 2 cells with the learned potential PET-MAD, 64 runs (174 atoms): 3,238 to 5,021 s each on 4 vCPUs (AMD EPYC).", "r²SCAN relaxation in our DFT code, 128 runs (174 atoms): 156 to 1,093 s each on 16 vCPUs (AMD EPYC, Intel Xeon).", "HSE06 single point in our DFT code, 4 runs (174 atoms): 609 to 1,750 s each on 16 vCPUs (AMD EPYC, Intel Xeon)."]}